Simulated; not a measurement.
{"material": "Pm-3m RuAl(110) on P-6m2 NbN(10-10)", "family": "joints between two conductors", "design": {"substrate": "NbN P-6m2", "film": "RuAl", "fit": 1}, "method": "One abrupt interface between two stoichiometric slabs in vacuum, at 0 K, with the film strained to the substrate. Indices are on the axes of each space group's standard setting. Each crystal was relaxed beforehand in r²SCAN+rVV10 in VASP. The learned potential PET-MAD ranked its faces and endings, and with D3 chose the arrangement, and but for magnetic metals and some other magnets set the film's thinning and inner displacements and each slab's far face, which DFT holds as they are. r²SCAN+rVV10 in our DFT code (PAW, 480 eV, dipole correction) relaxed up to 6 Å on each side of the interface, and the same atoms of each slab alone, for up to three pairs of endings. The values are those of the pair with the highest work of separation less the cost of its two cuts, which is the potential's less what the bare slabs gain in DFT.", "check_against_measurements": {"summary": "The works were compared with published values for 30 pairs. The 6 pairs of solid elements, whose values rest on estimated surface energies, were 0.27 J/m² off (root mean square), but the 24 of a metal on a carbide, nitride or boride, mostly measured as liquid drops and then raised by 28% (the median by which the solid metals' calculated surface energies exceed their liquids' measured surface tensions), were 1.3 J/m² too high on average, and their differences hardly beat predicting none (1.15 against 1.26 J/m²). The work functions of 41 faces, nearly all of elements, were 0.31 eV off, and 0.11 eV too low on average. Works between other compounds, and the distance, are unchecked. About a fifth of the library was added after this comparison: most of its magnets, ordered alloys and semimetals, every crystal of over 24 atoms, and those with Pr, Nd or a noble gas.", "properties": {"work of separation": {"bar": "missed, with an error in a change of 1.18 J/m², against a bar of 0.45 and 1.44 for predicting no change", "least_change_taken_as_resolved": "1.45 J/m²"}, "contact potential": {"bar": "missed, with an error in a change of 0.41 eV, against a bar of 0.30 and 0.82 for predicting no change", "least_change_taken_as_resolved": "0.45 eV"}}}, "warnings": ["Nothing tests how far the two crystals would react in time, or whether this interface could be grown. Other faces, endings or oxygen contents can give very different values."], "substrate": {"formula": "NbN", "space_group": "P-6m2", "lattice_lengths_A": [2.948, 2.948, 2.873], "face": "(10-10)", "cells_in_the_ending": 1, "outer_planes_before_relaxing": "N, Nb at 0.9 Å, N at 2.6 Å", "on_the_relaxed_bare_face": "each element's outermost atom lies at a depth of 0.0 Å for N and 0.6 Å for Nb", "bare_work_function_eV": 5.64}, "film": {"formula": "RuAl", "space_group": "Pm-3m", "lattice_lengths_A": [2.979, 2.979, 2.979], "face": "(110)", "cells_in_the_ending": 1, "outer_planes_before_relaxing": "RuAl, RuAl at 2.1 Å", "on_the_relaxed_bare_face": "each element's outermost atom lies at a depth of 0.0 Å for Al and 0.0 Å for Ru", "note": "The lattice lengths are the unstrained crystal's, and the bare levels the strained film's.", "bare_work_function_eV": 4.79}, "fit": "2 cells of RuAl(110) on 3 of NbN(10-10), with [001] along [1-210], in 25.4 Å² and 54 atoms; the film is strained by +2.3% and −1.0% in the plane and −0.1% along its normal", "values": {"work_of_separation_J_per_m2": 3.34, "shortest_distance_across_A": 1.99, "contact_potential_eV": -0.85}, "standard_errors": {}, "definitions": {"work_of_separation_J_per_m2": "The energy to part the interface into two relaxed slabs, with the film still strained.", "shortest_distance_across_A": "The shortest distance between an atom of the substrate and one of the film.", "contact_potential_eV": "The film's work function less the substrate's, on the bare faces that join."}, "search": ["the learned potential PET-MAD, with D3's dispersion, relaxed 32 placings, and has a work of separation of 3.42 J/m² for this one", "NbN ends, before relaxing and in one cell of its face, in N, Nb at 0.9 Å, N at 2.6 Å", "RuAl ends, before relaxing and in one cell of its face, in RuAl, RuAl at 2.1 Å"], "other_endings": [], "bonding": "shortest distance across 1.99 Å (Ru–N, the film's atom first); contacts within 1.17 times their covalent radii and 0.7 Å of both atoms' shortest: Ru–N 11.8 per nm² at 1.99–2.23 Å, Al–N 7.9 per nm² at 2.24 Å, Ru–Nb 3.9 per nm² at 2.73 Å, Al–Nb 7.9 per nm² at 2.86 Å", "structure": {"cell_A": [[0.0, 2.948, 0.0], [-8.618, 0.0, 0.0], [0.0, 0.0, 38.4]], "symbols": "Nb N Nb N Nb N Nb N Nb N Nb N Nb N Nb N Nb N Nb N Nb N Nb N Nb N Nb N Nb N Ru Al Ru Al Ru Al Ru Al Ru Al Ru Al Ru Al Ru Al Ru Al Ru Al Ru Al Ru Al", "substrate_atoms": 30, "positions_from_the_learned_potential_A": [[-5.75, 2.95, 7.58], [-4.31, 1.47, 8.43], [-5.75, 1.47, 10.11], [-4.31, 2.95, 10.97], [-5.75, 2.95, 12.67], [-4.31, 1.47, 13.52], [-5.75, 1.48, 15.23], [-4.31, 0.01, 16.05], [-5.73, 2.93, 17.8], [-4.31, 1.51, 18.39], [-2.87, 2.95, 7.58], [-1.44, 1.47, 8.43], [-2.87, 1.47, 10.11], [-1.44, 2.95, 10.97], [-2.87, 2.95, 12.67], [-1.44, 1.47, 13.52], [-2.87, 1.48, 15.23], [-1.43, 2.94, 16.09], [-2.88, 2.93, 17.8], [-1.44, 1.45, 18.62], [-0.0, 2.95, 7.58], [-7.18, 1.47, 8.43], [-0.0, 1.47, 10.11], [-7.18, 2.95, 10.97], [0.0, 2.95, 12.67], [-7.18, 1.47, 13.52], [-8.62, 1.47, 15.24], [-7.19, 2.94, 16.09], [-8.62, 2.94, 17.83], [-7.18, 1.45, 18.62], [-2.15, 2.04, 30.82], [-4.31, 0.56, 30.8], [-4.31, 2.03, 28.73], [-2.15, 0.56, 28.75], [-2.15, 2.04, 26.66], [-4.31, 0.56, 26.65], [-4.31, 2.05, 24.56], [-2.15, 0.56, 24.56], [-2.15, 2.04, 22.47], [-4.31, 0.59, 22.48], [-4.31, 2.05, 20.32], [-2.15, 0.58, 20.48], [-6.46, 2.04, 30.82], [-8.62, 0.56, 30.8], [-8.62, 2.03, 28.73], [-6.46, 0.56, 28.75], [-6.46, 2.04, 26.66], [-8.62, 0.56, 26.65], [-8.62, 2.03, 24.56], [-6.46, 0.56, 24.56], [-6.46, 2.04, 22.47], [-8.62, 0.51, 22.46], [-8.62, 1.84, 20.29], [-6.46, 0.59, 20.48]], "relaxed_positions_A": [[-5.75, 2.95, 7.58], [-4.31, 1.47, 8.43], [-5.75, 1.47, 10.11], [-4.31, 2.95, 10.97], [-5.75, 2.95, 12.67], [-4.31, 1.47, 13.52], [-5.75, 1.48, 15.23], [-4.31, 0.01, 16.05], [-5.73, 2.94, 17.78], [-4.31, 1.51, 18.36], [-2.87, 2.95, 7.58], [-1.44, 1.47, 8.43], [-2.87, 1.47, 10.11], [-1.44, 2.95, 10.97], [-2.87, 2.95, 12.67], [-1.44, 1.47, 13.52], [-2.87, 1.48, 15.23], [-1.43, 2.95, 16.1], [-2.89, 2.94, 17.78], [-1.42, 1.46, 18.6], [-0.0, 2.95, 7.58], [-7.18, 1.47, 8.43], [-0.0, 1.47, 10.11], [-7.18, 2.95, 10.97], [0.0, 2.95, 12.67], [-7.18, 1.47, 13.52], [-8.62, 1.48, 15.23], [-7.19, 2.95, 16.1], [-8.62, 2.95, 17.81], [-7.2, 1.46, 18.6], [-2.15, 1.97, 30.85], [-4.31, 0.5, 30.84], [-4.31, 1.97, 28.76], [-2.15, 0.5, 28.79], [-2.15, 1.97, 26.69], [-4.31, 0.5, 26.68], [-4.31, 1.97, 24.59], [-2.16, 0.5, 24.59], [-2.15, 1.97, 22.49], [-4.31, 0.52, 22.48], [-4.31, 1.96, 20.3], [-2.13, 0.5, 20.5], [-6.46, 1.97, 30.85], [-8.62, 0.5, 30.84], [-8.62, 1.97, 28.76], [-6.46, 0.5, 28.79], [-6.46, 1.97, 26.69], [-8.62, 0.5, 26.68], [-8.62, 1.97, 24.58], [-6.46, 0.5, 24.59], [-6.47, 1.97, 22.49], [-8.62, 0.45, 22.46], [-8.62, 1.81, 20.28], [-6.48, 0.5, 20.5]], "largest_force_eV_per_A": 0.043}, "run_times": ["structure search with the learned potential PET-MAD and D3 (54 atoms): 127 s on 16 vCPUs (AMD EPYC).", "r²SCAN+rVV10 relaxation of a slab in our DFT code, 3 runs (24 to 54 atoms): 16 to 122 s each on 16 vCPUs (AMD EPYC).", "r²SCAN+rVV10 single point of a slab in our DFT code, 3 runs (24 to 54 atoms): 25 to 53 s each on 16 vCPUs (AMD EPYC, Intel Xeon)."]}